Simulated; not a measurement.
{"material": "amorphous In₂O₃", "defect": "interstitial Ag", "method": "These results are calculated by density functional theory, in the hybrid HSE06 unless a key names another functional. The film is modelled by 6 periodic cells, with no surface, which were chosen from 8 for a low energy and a wide gap. First the learned potential PET-MAD-S 1.6 quenched them from the melt at about 60 K/ps, with springs to keep hot anions from pairing. r²SCAN then aged each by keeping whichever of over 100 local disturbances lowered it, and r²SCAN+rVV10 relaxed it to zero stress. Plain r²SCAN then relaxed its atoms once more. Each site is a random hollow of a cell. The film only relaxes about the defect, and isn't melted or annealed with it, so an impurity that was there during growth may be bonded otherwise. The search can move the defect by a bond or more, and to another place at each charge. Our plane-wave PAW DFT code relaxed each charge at fixed volume and spin, first in r²SCAN (500 eV) from distorted starts and from the neighbouring charges' structures, and then in HSE06 (450 eV) from the best of those, at the k-point (¼, ¼, ¼), with Γ too for the band edges. Spin–orbit coupling and zero-point motion are left out. Charged cells have Kumagai and Oba's correction, and vertical levels that of Gake et al., both in our own code, with the film's dielectric constants from perturbation theory in r²SCAN, at Γ in one to three of its cells.", "known_error": "In our tests, mostly on vacancies, H and main-group guests in oxides and nitrides, a site's thermodynamic level in HSE06 moved by 0.05 eV in VASP at the same structures (root mean square), by 0.2 in a cell four times as large, and by 0.2 with 60% more starts, which moved a mean of six sites by 0.1. Most hardly moved, and a few by 1 eV or more. Those starts moved HSE06's vertical levels by 0.4 eV, and formation energies in both HSE06 and r²SCAN by 0.2, apart from two sites in Si₃N₄. Where we compared them, HSE06's gaps of such cells lay from about 1.5 eV under measured ones (SiO₂ and AlN) to about 1 over (Nb₂O₅), so whether a level near an edge is in a real film's gap isn't settled.", "check_against_measurements": "In HSE06, eleven vertical levels in amorphous oxides were 0.9 eV from measured absorption, photoemission and detrapping energies (root mean square), which misses our bar of 0.6, though an absorption also has the attraction that these leave out. The error in a change was 1.2 eV, against 2.1 for predicting none. HSE06's thermodynamic levels in two silicate glasses failed against redox potentials in melts: under 80% of pairs were in order, and changes were worse than predicting none. A melt compensates each charge and these cells don't, and the errors follow the defect's charge, by about 1 eV for each unit.", "definitions": "A level is the Fermi level at which two relaxed charges are equal in energy, whatever barrier lies between them. A vertical level keeps the atoms of its first charge, and has no attraction between electron and hole. Each method's edges are its own highest filled and lowest empty levels of the same cell with nothing added. They can be tail states, and they and the film's own traps can lie on the miscoordinated atoms that a fast quench leaves. U is the level at which a charge gains an electron less that at which it loses one. It is given only at sites where every carrier is on or beside the defect, and the spin on the Ag changes in both steps with no bond between anions made or broken, so its mean needn't be the difference of the mean levels. A carrier counts as spread if under about half of it lies in a sphere of 15 atoms' volume. So small a cell can't hold a shallow, hydrogen-like state. A state with no unpaired electron is spin-restricted. Each method has its own state of each charge, which is the lowest that it found, except that one with a spread carrier has to be 0.7 eV lower to count, and one with a carrier trapped elsewhere 0.5 eV. Charges that weren't tried can be lower, as the film itself can trap further carriers. A bond is any contact within 0.45 Å of the covalent radii's sum that no third atom bridges at over 80°. Formation energies have the Fermi level at the method's own valence edge, and exchange atoms with fcc Ag. They leave out what the glass itself gained, where undoing the defect shows a gain. If the Ag held all the change, its formal valence would be the charge. An atom's spin or share is that in its Voronoi cell.", "charges_tried": ["+3", "+2", "+1", "0", "−1"], "site": "3 of 6", "place_angstrom": [7.53, 9.22, 5.65], "the_host_cells_atoms_by_number_of_bonds_in_r2scan": {"In": {"5": 12, "6": 27, "7": 3}, "O": {"3": 9, "4": 54}}, "structure_before_relaxing_made_from_the_r2scan_host": {"lattice_angstrom": [[11.157, -0.24, 0.018], [-0.244, 11.034, -0.193], [0.017, -0.194, 11.084]], "positions_angstrom": {"In1": [0.47, 8.95, 3.51], "In2": [3.55, 8.64, 10.26], "In3": [1.09, 5.48, 7.4], "In4": [9.21, 4.5, 9.95], "In5": [7.95, 6.46, 6.85], "In6": [1.01, 10.67, 9.83], "In7": [0.74, 6.39, 1.38], "In8": [0.86, 4.03, 4.41], "In9": [8.56, 1.21, 9.35], "In10": [11.67, 1.39, 7.48], "In11": [6.11, 6.5, 10.21], "In12": [6.25, 3.25, 8.93], "In13": [3.61, 3.58, 2.26], "In14": [5.99, 6.28, 3.59], "In15": [4.14, 3.35, 5.49], "In16": [9.55, 10.64, 0.84], "In17": [5.46, 0.88, 3.47], "In18": [9.49, 3.65, 6.98], "In19": [9.84, 6.18, 4.03], "In20": [6.58, 3.97, 1.04], "In21": [2.51, 0.36, 5.22], "In22": [7.52, 0.49, 6.23], "In23": [6.46, 9.7, 0.56], "In24": [8.75, 7.3, 1.02], "In25": [5.17, 8.95, 5.55], "In26": [7.95, 8.87, 3.91], "In27": [1.12, 2.9, 10.88], "In28": [4.37, 0.89, 0.36], "In29": [7.74, 9.24, 8.67], "In30": [1.61, 0.7, 2.09], "In31": [5.0, 0.0, 8.32], "In32": [10.63, 7.41, 9.22], "In33": [3.22, 5.49, 10.63], "In34": [4.6, 6.03, 7.37], "In35": [2.7, 6.57, 4.72], "In36": [7.37, 3.56, 4.64], "In37": [2.17, 9.01, 7.15], "In38": [3.51, 8.71, 2.14], "In39": [9.76, 3.06, 2.04], "In40": [10.11, 0.87, 4.12], "In41": [3.2, 2.87, 8.47], "In42": [10.21, 9.56, 6.38], "O43": [4.48, 7.74, 3.77], "O44": [10.48, 7.41, 2.28], "O45": [2.34, 7.29, 11.41], "O46": [11.59, 2.15, 3.17], "O47": [0.45, 10.48, 7.79], "O48": [2.77, 2.06, 6.6], "O49": [2.87, 4.49, 3.97], "O50": [7.67, 5.64, 0.16], "O51": [9.03, -0.25, 7.83], "O52": [0.63, 6.06, 5.23], "O53": [3.76, 10.48, 6.22], "O54": [8.0, 10.67, 10.46], "O55": [8.98, 1.17, 2.35], "O56": [1.64, 1.67, 9.26], "O57": [5.71, 4.85, 5.12], "O58": [0.26, 1.12, 0.41], "O59": [8.79, 10.46, 4.99], "O60": [6.82, 1.4, 8.03], "O61": [1.27, 7.44, 8.21], "O62": [9.19, 7.98, 7.71], "O63": [7.86, 4.43, 8.14], "O64": [9.8, 8.12, 4.79], "O65": [3.57, 1.82, 3.9], "O66": [5.04, 8.04, 0.63], "O67": [2.92, 9.96, 8.8], "O68": [5.2, 10.19, 10.09], "O69": [8.83, 2.22, 5.49], "O70": [5.4, 2.26, 1.7], "O71": [1.91, 7.46, 2.98], "O72": [3.68, 7.68, 6.34], "O73": [5.12, 5.07, 2.12], "O74": [2.73, 2.16, 1.0], "O75": [2.94, 5.16, 6.44], "O76": [2.05, 4.72, 1.01], "O77": [7.92, 3.87, 2.69], "O78": [4.59, 1.72, 9.54], "O79": [6.85, 7.59, 5.31], "O80": [4.83, 3.87, 7.57], "O81": [2.47, 10.46, 0.33], "O82": [7.9, 6.83, 2.96], "O83": [4.1, 6.83, 9.28], "O84": [-0.35, 10.62, 2.59], "O85": [10.3, 5.34, 8.24], "O86": [6.23, 9.78, 7.26], "O87": [6.24, 10.34, 4.36], "O88": [10.07, 2.36, 8.57], "O89": [10.81, 4.73, 2.88], "O90": [7.68, 2.82, 10.48], "O91": [2.0, 4.4, 9.26], "O92": [10.4, 3.61, 0.18], "O93": [8.73, 5.08, 5.48], "O94": [10.6, 9.11, 10.46], "O95": [0.36, 3.59, 6.43], "O96": [6.38, 6.82, 8.09], "O97": [7.57, 8.02, 10.38], "O98": [6.04, 2.02, 5.14], "O99": [8.12, 9.28, 1.8], "O100": [5.14, -0.52, 1.96], "O101": [1.11, 9.32, 5.44], "O102": [5.18, 4.52, 10.42], "O103": [0.42, 0.77, 5.58], "O104": [10.32, 6.18, 10.9], "O105": [2.32, 10.29, 3.16], "Ag106": [7.53, 9.22, 5.65]}}, "gap_in_hse06_ev": 2.2, "gap_in_r2scan_ev": 1.2, "levels": [{"charges": "+3/+2", "above_valence_edge_in_hse06_ev": 1.62, "below_conduction_edge_in_hse06_ev": 0.58, "above_valence_edge_in_r2scan_ev": 0.79}, {"charges": "+2/+1", "above_valence_edge_in_hse06_ev": 1.13, "below_conduction_edge_in_hse06_ev": 1.07, "above_valence_edge_in_r2scan_ev": 0.57}, {"charges": "+1/0", "above_valence_edge_in_hse06_ev": null, "below_conduction_edge_in_hse06_ev": null, "notes_on_hse06": ["Here there is no value, as a carrier is spread over the cell at charge 0."]}, {"charges": "0/−1", "above_valence_edge_in_hse06_ev": null, "below_conduction_edge_in_hse06_ev": null, "notes_on_hse06": ["Here there is no value, as a carrier is spread over the cell at charge 0 and −1."]}, {"charges": "+3/+1", "above_valence_edge_in_hse06_ev": 1.38, "below_conduction_edge_in_hse06_ev": 0.82, "above_valence_edge_in_r2scan_ev": 0.68}], "vertical_levels": [{"from_charge": "+2", "to_charge": "+3", "above_valence_edge_in_hse06_ev": -0.37, "below_conduction_edge_in_hse06_ev": 2.56, "notes_on_hse06": ["Here it lies within the valence band."]}, {"from_charge": "+2", "to_charge": "+1", "above_valence_edge_in_hse06_ev": 2.22, "below_conduction_edge_in_hse06_ev": -0.02, "notes_on_hse06": ["Here it lies within the conduction band."]}, {"from_charge": "+1", "to_charge": "+2", "above_valence_edge_in_hse06_ev": 0.23, "below_conduction_edge_in_hse06_ev": 1.97}], "states_in_hse06": [{"charge": "+3", "unpaired_electrons": 0, "carriers": "on or beside the defect", "lowest_of_the_charges_tried_at_fermi_levels": "below 1.38 eV", "formation_energy_in_r2scan_ev": -1.45, "correction_included_in_hse06_ev": 1.49, "bonds_of_the_added_Ag": "O at 2.15, O at 2.33, O at 2.40, In at 2.88 Å", "new_bonds_between_anions": ["O63–O96 at 1.45 Å"], "other_minima": [{"uncorrected_energy_over_this_in_hse06_ev": 0.64, "unpaired_electrons": 0}, {"uncorrected_energy_over_this_in_hse06_ev": 1.11, "unpaired_electrons": 2, "carriers": "some trapped elsewhere in the film"}], "unpaired_electrons_tried_in_either_method": [0, 2], "starts": {"HSE06": 3, "r²SCAN": 19}, "largest_force_ev_per_angstrom": 0.03, "relaxed_positions_of_atoms_that_moved_over_0.15_angstrom": {"In3": [1.06, 5.25, 7.12], "In5": [8.29, 6.92, 6.48], "In6": [1.0, 10.52, 9.99], "In8": [1.01, 4.06, 4.26], "In9": [8.38, 1.26, 9.42], "In10": [11.14, 1.49, 7.65], "In11": [5.82, 6.23, 10.94], "In12": [5.93, 3.18, 9.09], "In13": [3.73, 4.01, 1.61], "In15": [4.02, 3.3, 5.22], "In16": [9.61, 10.73, 1.18], "In18": [9.35, 3.85, 6.91], "In19": [9.84, 6.11, 3.87], "In20": [6.83, 3.83, 1.2], "In21": [2.44, 0.29, 5.35], "In22": [7.33, 0.56, 6.17], "In29": [8.85, 9.34, 9.4], "In30": [1.74, 0.86, 2.31], "In32": [11.16, 7.23, 9.26], "In33": [2.86, 5.61, 9.9], "In34": [4.77, 5.78, 7.08], "In35": [2.83, 6.5, 4.51], "In37": [2.3, 8.7, 7.19], "In38": [3.57, 8.94, 2.24], "In39": [9.89, 2.99, 2.12], "In40": [10.11, 0.86, 4.41], "In41": [3.01, 2.6, 8.29], "In42": [10.34, 9.47, 6.52], "O45": [1.95, 7.32, 10.79], "O46": [11.57, 2.08, 3.37], "O47": [0.47, 9.34, 8.28], "O48": [2.74, 2.08, 6.38], "O49": [2.98, 4.49, 3.55], "O51": [9.68, -0.05, 8.31], "O52": [0.71, 6.02, 5.05], "O53": [3.67, 10.36, 6.26], "O54": [8.08, 10.82, 10.7], "O55": [9.01, 1.2, 2.62], "O56": [1.36, 1.42, 9.16], "O58": [0.37, 1.02, 0.61], "O59": [8.76, 10.43, 5.28], "O61": [1.74, 6.86, 8.18], "O62": [9.26, 8.07, 7.84], "O63": [7.5, 4.55, 8.15], "O64": [9.63, 7.92, 5.02], "O65": [3.38, 1.61, 3.83], "O66": [4.87, 8.11, 0.74], "O69": [8.68, 2.22, 5.62], "O71": [2.03, 7.48, 2.77], "O72": [3.86, 7.51, 6.29], "O73": [5.43, 5.33, 1.87], "O75": [2.96, 5.01, 6.1], "O76": [2.01, 4.85, 0.6], "O77": [8.09, 3.89, 2.81], "O78": [4.41, 1.62, 9.47], "O80": [4.67, 3.78, 7.61], "O83": [4.54, 6.82, 9.21], "O84": [-0.33, 10.65, 2.9], "O86": [6.23, 9.86, 7.09], "O88": [9.67, 2.71, 8.62], "O89": [10.93, 4.72, 2.74], "O90": [7.47, 2.84, 10.46], "O91": [1.76, 4.1, 8.97], "O92": [10.29, 3.38, 0.15], "O94": [10.41, 9.04, 10.74], "O95": [0.16, 3.5, 6.28], "O96": [6.92, 5.82, 7.76], "O97": [7.46, 7.98, 10.54], "O98": [5.9, 2.13, 5.06], "O101": [1.09, 9.15, 5.55], "O102": [4.71, 4.41, 10.53], "O103": [0.35, 0.57, 5.97], "Ag106": [6.34, 8.25, 8.51]}}, {"charge": "+2", "unpaired_electrons": 1, "carriers": "on or beside the defect", "formation_energy_in_r2scan_ev": -0.66, "correction_included_in_hse06_ev": 0.81, "bonds_of_the_added_Ag": "O at 2.00, O at 2.06, O at 2.18, O at 2.48 Å", "atoms_with_most_spin": [{"atom": "Ag106", "spin": 0.4}, {"atom": "O79", "spin": 0.3, "from_the_added_atom_angstrom": 2.2, "bonds": "In at 2.11, In at 2.17, Ag at 2.18, In at 2.43 Å"}, {"atom": "O86", "spin": 0.12, "from_the_added_atom_angstrom": 2.0, "bonds": "Ag at 2.00, In at 2.02, In at 2.12, In at 2.18 Å"}], "other_minima": [{"uncorrected_energy_over_this_in_hse06_ev": 0.21, "unpaired_electrons": 1, "carriers": "some trapped elsewhere in the film"}], "unpaired_electrons_tried_in_either_method": [1], "starts": {"HSE06": 2, "r²SCAN": 22}, "largest_force_ev_per_angstrom": 0.013, "relaxed_positions_of_atoms_that_moved_over_0.15_angstrom": {"In1": [0.58, 9.04, 3.47], "In2": [3.52, 8.58, 10.09], "In4": [9.22, 4.43, 10.1], "In5": [8.64, 6.22, 7.27], "In7": [0.7, 6.31, 1.52], "In9": [8.38, 1.05, 9.33], "In10": [11.73, 1.24, 7.5], "In14": [5.81, 6.35, 3.56], "In15": [4.22, 3.51, 5.43], "In16": [9.48, 10.77, 1.13], "In17": [5.58, 1.09, 3.27], "In18": [9.55, 3.38, 7.08], "In19": [9.89, 6.22, 4.29], "In21": [2.57, 0.73, 5.06], "In22": [7.37, 0.64, 6.04], "In24": [8.67, 7.25, 1.26], "In25": [4.74, 9.25, 5.15], "In26": [7.78, 8.85, 4.06], "In29": [8.86, 9.1, 9.51], "In31": [4.77, 0.02, 8.28], "In32": [11.28, 7.15, 9.66], "In33": [3.21, 5.52, 10.48], "In34": [4.76, 6.12, 7.12], "In36": [7.44, 3.71, 4.67], "In37": [1.96, 9.01, 7.0], "In38": [3.47, 8.94, 1.99], "In40": [10.15, 0.84, 4.29], "In42": [9.98, 9.28, 6.58], "O43": [4.37, 7.86, 3.56], "O44": [10.38, 7.43, 2.62], "O45": [1.96, 7.2, 10.93], "O47": [0.28, 10.4, 7.85], "O48": [2.96, 2.18, 6.53], "O51": [8.7, -0.77, 8.07], "O53": [3.31, 10.48, 6.11], "O54": [8.05, 10.72, 10.7], "O55": [8.98, 1.24, 2.58], "O57": [5.72, 5.02, 5.16], "O59": [8.79, 10.37, 5.11], "O60": [6.93, 1.53, 7.92], "O61": [1.46, 7.32, 8.12], "O62": [9.7, 7.73, 8.24], "O63": [8.04, 4.33, 8.28], "O64": [9.05, 7.64, 5.58], "O65": [3.66, 1.99, 3.77], "O66": [4.82, 8.06, 0.54], "O67": [2.79, 9.92, 8.72], "O70": [5.38, 2.3, 1.54], "O71": [1.92, 7.54, 2.79], "O72": [3.57, 7.75, 6.17], "O79": [6.34, 7.89, 5.36], "O82": [7.76, 6.87, 3.14], "O83": [4.28, 6.83, 9.13], "O85": [10.43, 5.13, 8.36], "O86": [5.82, 10.26, 6.76], "O87": [6.19, 10.52, 4.15], "O88": [10.05, 1.95, 8.52], "O93": [8.89, 4.88, 5.63], "O94": [10.65, 9.04, 10.6], "O96": [6.7, 6.61, 8.01], "O97": [7.52, 7.96, 10.61], "O98": [6.07, 2.2, 5.02], "O101": [0.56, 8.88, 5.48], "O103": [0.57, 0.72, 5.57], "O104": [10.29, 6.13, 11.17], "Ag106": [6.71, 8.58, 7.4]}}, {"charge": "+1", "unpaired_electrons": 0, "carriers": "on or beside the defect", "lowest_of_the_charges_tried_at_fermi_levels": "above 1.38 eV", "formation_energy_in_r2scan_ev": -0.09, "correction_included_in_hse06_ev": 0.29, "bonds_of_the_added_Ag": "O at 2.06, O at 2.09, In at 2.84 Å", "other_minima": [{"uncorrected_energy_over_this_in_hse06_ev": 0.46, "unpaired_electrons": 0}], "unpaired_electrons_tried_in_either_method": [0, 2], "starts": {"HSE06": 3, "r²SCAN": 16}, "largest_force_ev_per_angstrom": 0.017, "relaxed_positions_of_atoms_that_moved_over_0.15_angstrom": {"In1": [0.58, 9.04, 3.46], "In2": [3.53, 8.6, 10.1], "In5": [8.6, 6.26, 7.22], "In9": [8.44, 1.11, 9.34], "In10": [11.75, 1.25, 7.49], "In14": [5.87, 6.39, 3.63], "In15": [4.21, 3.48, 5.45], "In16": [9.49, 10.74, 1.1], "In17": [5.59, 1.08, 3.32], "In18": [9.57, 3.4, 7.06], "In19": [9.85, 6.2, 4.22], "In21": [2.58, 0.7, 5.06], "In22": [7.41, 0.58, 6.11], "In24": [8.69, 7.25, 1.22], "In25": [4.85, 9.19, 5.2], "In26": [7.82, 8.82, 4.05], "In29": [8.8, 9.15, 9.45], "In31": [4.86, 0.05, 8.32], "In32": [11.25, 7.18, 9.61], "In33": [3.18, 5.54, 10.46], "In34": [4.76, 6.1, 7.13], "In37": [2.02, 9.03, 6.98], "In38": [3.48, 8.95, 2.02], "In40": [10.14, 0.83, 4.28], "In42": [10.02, 9.29, 6.56], "O43": [4.31, 7.84, 3.58], "O44": [10.4, 7.45, 2.57], "O45": [1.93, 7.22, 10.9], "O48": [2.95, 2.15, 6.56], "O51": [8.86, -0.6, 8.04], "O53": [3.35, 10.44, 6.05], "O54": [8.05, 10.74, 10.69], "O55": [8.99, 1.22, 2.55], "O59": [8.83, 10.34, 5.08], "O61": [1.45, 7.35, 8.09], "O62": [9.66, 7.76, 8.21], "O63": [8.05, 4.29, 8.27], "O64": [9.11, 7.63, 5.56], "O65": [3.66, 2.0, 3.79], "O66": [4.82, 8.08, 0.56], "O71": [1.91, 7.55, 2.75], "O72": [3.62, 7.71, 6.19], "O79": [6.4, 7.8, 5.19], "O82": [7.86, 6.79, 3.1], "O83": [4.26, 6.84, 9.15], "O85": [10.42, 5.18, 8.32], "O86": [5.85, 10.23, 6.81], "O87": [6.22, 10.53, 4.18], "O88": [10.11, 2.04, 8.55], "O93": [8.88, 4.88, 5.61], "O96": [6.67, 6.5, 8.06], "O97": [7.52, 7.97, 10.61], "O98": [6.06, 2.17, 5.08], "O101": [0.62, 8.91, 5.47], "O103": [0.57, 0.75, 5.56], "O104": [10.29, 6.14, 11.13], "Ag106": [6.67, 8.55, 7.66]}}, {"charge": "0", "unpaired_electrons": 1, "carriers": "some spread over the cell", "bonds_of_the_added_Ag": "O at 2.06, O at 2.10, In at 2.84 Å", "atoms_with_most_spin": [{"atom": "In38", "spin": 0.02, "from_the_added_atom_angstrom": 6.3, "bonds": "O at 2.08, O at 2.18, O at 2.19, O at 2.22, O at 2.23, O at 2.43 Å"}], "other_minima": [{"uncorrected_energy_over_this_in_hse06_ev": 0.44, "unpaired_electrons": 1}], "unpaired_electrons_tried_in_either_method": [1], "starts": {"HSE06": 3, "r²SCAN": 21}, "largest_force_ev_per_angstrom": 0.025, "relaxed_positions_of_atoms_that_moved_over_0.15_angstrom": {"In1": [0.59, 9.04, 3.46], "In2": [3.53, 8.6, 10.09], "In5": [8.6, 6.26, 7.23], "In9": [8.44, 1.11, 9.34], "In10": [11.76, 1.26, 7.49], "In14": [5.87, 6.4, 3.63], "In15": [4.2, 3.49, 5.45], "In16": [9.48, 10.74, 1.11], "In17": [5.59, 1.08, 3.32], "In18": [9.57, 3.4, 7.06], "In19": [9.85, 6.21, 4.22], "In21": [2.58, 0.7, 5.06], "In22": [7.4, 0.58, 6.11], "In24": [8.69, 7.26, 1.22], "In25": [4.84, 9.2, 5.2], "In26": [7.82, 8.82, 4.05], "In29": [8.8, 9.15, 9.46], "In31": [4.85, 0.06, 8.32], "In32": [11.25, 7.18, 9.62], "In33": [3.18, 5.54, 10.46], "In34": [4.77, 6.1, 7.12], "In37": [2.02, 9.03, 6.98], "In38": [3.48, 8.95, 2.02], "In40": [10.13, 0.84, 4.28], "In42": [10.02, 9.3, 6.56], "O43": [4.31, 7.84, 3.57], "O44": [10.4, 7.46, 2.57], "O45": [1.93, 7.22, 10.9], "O48": [2.94, 2.15, 6.56], "O51": [8.85, -0.61, 8.04], "O53": [3.35, 10.44, 6.05], "O54": [8.04, 10.74, 10.7], "O55": [8.98, 1.22, 2.55], "O59": [8.82, 10.35, 5.09], "O61": [1.45, 7.35, 8.09], "O62": [9.68, 7.77, 8.21], "O63": [8.05, 4.29, 8.27], "O64": [9.11, 7.64, 5.56], "O65": [3.67, 2.0, 3.79], "O66": [4.83, 8.07, 0.55], "O71": [1.91, 7.54, 2.76], "O72": [3.62, 7.72, 6.19], "O79": [6.4, 7.8, 5.2], "O82": [7.86, 6.78, 3.1], "O83": [4.26, 6.84, 9.14], "O85": [10.42, 5.18, 8.32], "O86": [5.84, 10.23, 6.8], "O87": [6.23, 10.53, 4.17], "O88": [10.11, 2.04, 8.55], "O93": [8.88, 4.88, 5.61], "O96": [6.67, 6.5, 8.07], "O97": [7.53, 7.97, 10.62], "O98": [6.06, 2.17, 5.08], "O101": [0.61, 8.91, 5.47], "O103": [0.57, 0.75, 5.56], "O104": [10.29, 6.14, 11.13], "Ag106": [6.69, 8.56, 7.66]}}, {"charge": "−1", "unpaired_electrons": 0, "carriers": "some spread over the cell", "bonds_of_the_added_Ag": "O at 2.07, O at 2.11, In at 2.83 Å", "unpaired_electrons_tried_in_either_method": [0], "starts": {"HSE06": 2, "r²SCAN": 19}, "largest_force_ev_per_angstrom": 0.023, "relaxed_positions_of_atoms_that_moved_over_0.15_angstrom": {"In1": [0.59, 9.04, 3.46], "In2": [3.53, 8.6, 10.09], "In5": [8.6, 6.26, 7.24], "In10": [11.76, 1.26, 7.49], "In14": [5.87, 6.4, 3.63], "In15": [4.2, 3.49, 5.46], "In16": [9.48, 10.74, 1.11], "In17": [5.6, 1.09, 3.32], "In18": [9.57, 3.4, 7.07], "In19": [9.85, 6.21, 4.23], "In21": [2.58, 0.71, 5.05], "In22": [7.4, 0.59, 6.11], "In24": [8.69, 7.26, 1.22], "In25": [4.84, 9.2, 5.19], "In26": [7.81, 8.82, 4.06], "In29": [8.81, 9.15, 9.46], "In31": [4.85, 0.06, 8.31], "In32": [11.26, 7.18, 9.62], "In33": [3.19, 5.53, 10.46], "In34": [4.78, 6.11, 7.12], "In37": [2.02, 9.03, 6.98], "In38": [3.47, 8.94, 2.01], "In40": [10.13, 0.84, 4.28], "In42": [10.02, 9.3, 6.56], "O43": [4.31, 7.84, 3.57], "O44": [10.4, 7.46, 2.57], "O45": [1.93, 7.22, 10.9], "O48": [2.93, 2.16, 6.56], "O51": [8.85, -0.61, 8.05], "O53": [3.34, 10.45, 6.05], "O54": [8.04, 10.74, 10.7], "O55": [8.97, 1.22, 2.56], "O59": [8.82, 10.35, 5.09], "O60": [6.92, 1.51, 7.99], "O61": [1.45, 7.35, 8.09], "O62": [9.68, 7.77, 8.21], "O63": [8.05, 4.29, 8.27], "O64": [9.11, 7.64, 5.56], "O65": [3.68, 2.0, 3.79], "O66": [4.84, 8.06, 0.55], "O71": [1.91, 7.54, 2.76], "O72": [3.62, 7.72, 6.19], "O79": [6.39, 7.8, 5.2], "O82": [7.86, 6.78, 3.11], "O83": [4.25, 6.83, 9.14], "O85": [10.41, 5.18, 8.32], "O86": [5.84, 10.24, 6.8], "O87": [6.23, 10.52, 4.17], "O88": [10.12, 2.04, 8.55], "O93": [8.88, 4.88, 5.62], "O96": [6.67, 6.5, 8.07], "O97": [7.53, 7.97, 10.62], "O98": [6.06, 2.17, 5.09], "O101": [0.61, 8.91, 5.47], "O103": [0.57, 0.75, 5.56], "O104": [10.29, 6.14, 11.13], "Ag106": [6.71, 8.57, 7.65]}}]}